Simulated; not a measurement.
{"property": "the formation energy and dipole of a step, from a vicinal face", "crystal": "hcp Co", "terrace": "(10-10)", "step": "the step along [0001]", "vicinal_face": "(2-1-10)", "PBEsol_sizes_ang": {"terraces' width": 3.68, "step's period": 3.96, "step's height": 2.13}, "series": ["The step along [0001] on Co(10-10), by the terraces' width", "The step along [0001] between (10-10) terraces, on the (2-1-10) faces of hcp crystals, by the crystal"], "method": "Plane-wave PAW DFT in VASP 6.6.1, in r²SCAN+rVV10, PBEsol, RPBE and LDA, with the dataset Co (made for PBE), a cutoff of 400 eV and 0.3 eV of first-order Methfessel–Paxton smearing, from which the energies are extrapolated to none. In rVV10, b is 11.95. PBEsol relaxed the atoms, keeping their symmetry, until no force passed 0.009 eV/Å, with rough real-space projectors and 48 k-points in the whole zone. Each method's energy is a single point on that structure, stretched to the method's own bulk lattice, on 224 k-points in PBEsol and as dense a mesh in the others. Each slab's energy includes a small correction for the truncation of its Ewald sum. The runs began ferromagnetic, with collinear spins. There is no spin–orbit, zero-point or thermal term. No reconstruction was tried, though some real faces and edges have one.", "definitions": "A vicinal face is a regular staircase of terraces and steps, each one layer high. The step's energy is the face's energy less that of its terraces, for each period or length of step, so it includes the steps' interaction at this spacing. The terraces' part is read from a straight line through the energies of relaxed flat slabs of 4 to 12 layers, whose single points have 1092 k-points, at as many Co atoms for the area projected on the terrace. That fit, and the mean that gives the terrace's work function, weight the thicker slabs more. A layer is a close pair of atomic planes, and the terrace ends in a whole pair. The edge can end at different rows of atoms, and 2 such endings are given, from the lowest in PBEsol up. The dipole is the fall in the work function from the flat terrace's, times the face's area for each period of step and the vacuum's permittivity, and is positive with its positive end outward. Each slab was cut from the bulk crystal with a centre of inversion, so that its two faces are alike, and no atom is held. Lengths are in Å, and atoms are listed from the outermost in. Neighbours are those within 2.92 Å as cut. An atom's move and the mean change in its distances to them are from the slab as cut. Its d centre is the mean energy of its filled d states, relative to the Fermi level. Its moment is that within its PAW sphere.", "known_errors": "This method missed our check against 13 measured step energies, some of which are free energies at high temperature. r²SCAN+rVV10's median error was 17% (PBEsol 11%, LDA 14%, RPBE 41%), within our mark of 20%, but only 61% of clearly different pairs came in the right order, where we asked for 80%. Its eight values on Cu, Ag, Pt and Pb were all within 20%, and two on TiN(100) within 31%. On Nb(110) it was five times the measured value, whose surface probably held oxygen. Its dipoles were 28% under the measured one on Cu(111), and 76% under on Pt(111). In PBEsol tests, steps' energies on Cu(111), Cu(100), Ru(0001), Mo(110) and Ir(111) stayed within ±1.5% in slabs 16 to 24 Å thick. Al's were up to 17% higher at 18 Å than at 24 Å with a denser k-mesh and wider smearing, and their dipoles were up to 3.5 times as large, or of the other sign. From 24 to 36 Å, four of Al's then stayed within ±3%, though their dipoles still moved by 10 to 28%. One on Ir(110) varied by ±9% from 18 to 30 Å, one on Pb(100) by ±10% from 18 to 24 Å, and one on Pb(111) by ±13% from 18 to 36 Å. On wide terraces of Cu and Ag, a k-mesh 1.7 times as dense each way moved them by 1 to 3%. Relaxing in each method moved those on Cu, Ru, Mo and TiN(100) by at most 0.5%. None of 13 steps found a lower structure when shaken in a cell twice as long. For cobalt, r²SCAN+rVV10 may be unreliable. Unlike PBEsol, RPBE and the LDA, it puts the fcc crystal below the hcp one in our runs, and its energies of steps on fcc Co(100) are 53 to 71% above PBEsol's.", "endings": [{"ending": "the first, in which the atom with fewest neighbours is Co, with 7", "step_energy_meV_per_period": {"r²SCAN+rVV10": 499, "PBEsol": 644, "RPBE": 494, "LDA": 713}, "step_energy_meV_per_ang": {"r²SCAN+rVV10": 124.5, "PBEsol": 162.5, "RPBE": 121.4, "LDA": 182.0}, "agreement": "The methods agree on its sign, and their range is 37% of their mean.", "changes_in_PBEsol's_energy_per_period_in_numerical_checks": {"a slab about 13 Å thick in place of 18": "+8 meV (1%)", "a k-mesh about 1.25 times as coarse each way": "+0 meV (0%)", "the two flat slabs of the nearest thicknesses in place of the line through all": "+1 meV (0%)"}, "vicinal_face's_surface_energy_J_per_m2": {"r²SCAN+rVV10": 2.786, "PBEsol": 2.945, "RPBE": 2.182, "LDA": 3.246}, "vicinal_face's_work_function_eV": {"r²SCAN+rVV10": 4.58, "PBEsol": 4.5, "RPBE": 4.21}, "step_dipole_debye_per_period": {"r²SCAN+rVV10": 0.103, "PBEsol": 0.153, "RPBE": 0.14}, "left_out": "That work function and the dipole aren't given in LDA, where the runs met their tolerance on the energy before the densities had settled enough for those.", "change_in_PBEsol's_dipole_on_the_thinner_slab": "-0.011 debye (7%)", "in_PBEsol": {"missing_neighbours_per_period_beyond_the_terraces'": 3.0, "estimate_from_the_terrace's_energy_and_square_roots_of_neighbour_counts_meV_per_period": 916, "fall_in_the_step's_energy_by_relaxation_meV_per_period": 52, "slab": {"face": "(2-1-10)", "atoms": {"Co": 26}, "thickness_in_the_terrace's_layers": 8.7, "cell_ang": [[3.961, 0.0, 0.0], [0.0, 4.25, 0.0], [0.0, 0.0, 26.7]], "upper_face's_atoms_that_lack_neighbours": ["Co at 0.99 2.80 20.63; 7 neighbours; moved by +0.00 -0.03 -0.08; bonds -2.2%; d centre -2.19 eV; 1.88 μB", "Co at 2.97 1.45 20.63; 7 neighbours; moved by +0.00 +0.03 -0.08; bonds -2.2%; d centre -2.19 eV; 1.88 μB", "Co at 0.99 0.71 19.53; 11 neighbours; moved by +0.00 +0.00 +0.05; bonds -0.4%; d centre -2.24 eV; 1.59 μB", "Co at 2.97 3.54 19.53; 11 neighbours; moved by +0.00 +0.00 +0.05; bonds -0.4%; d centre -2.24 eV; 1.59 μB"]}}}, {"ending": "the second, in which the atom with fewest neighbours is Co, with 5", "step_energy_meV_per_period": {"r²SCAN+rVV10": 1046, "PBEsol": 1109, "RPBE": 909, "LDA": 1167}, "step_energy_meV_per_ang": {"r²SCAN+rVV10": 261.2, "PBEsol": 279.9, "RPBE": 223.4, "LDA": 298.0}, "agreement": "The methods agree on its sign, and their range is 24% of their mean.", "changes_in_PBEsol's_energy_per_period_in_numerical_checks": {"a slab about 13 Å thick in place of 18": "+5 meV (0%)", "a k-mesh about 1.25 times as coarse each way": "+0 meV (0%)", "the two flat slabs of the nearest thicknesses in place of the line through all": "+1 meV (0%)"}, "vicinal_face's_surface_energy_J_per_m2": {"r²SCAN+rVV10": 3.299, "PBEsol": 3.388, "RPBE": 2.557, "LDA": 3.687}, "vicinal_face's_work_function_eV": {"r²SCAN+rVV10": 4.16, "PBEsol": 4.14, "RPBE": 3.87, "LDA": 4.47}, "step_dipole_debye_per_period": {"r²SCAN+rVV10": 0.294, "PBEsol": 0.312, "RPBE": 0.298, "LDA": 0.288}, "change_in_PBEsol's_dipole_on_the_thinner_slab": "-0.024 debye (8%)", "in_PBEsol": {"missing_neighbours_per_period_beyond_the_terraces'": 5.0, "estimate_from_the_terrace's_energy_and_square_roots_of_neighbour_counts_meV_per_period": 1564, "fall_in_the_step's_energy_by_relaxation_meV_per_period": 138, "slab": {"face": "(2-1-10)", "atoms": {"Co": 26}, "thickness_in_the_terrace's_layers": 8.7, "cell_ang": [[3.961, 0.0, 0.0], [0.0, 4.25, 0.0], [0.0, 0.0, 28.0]], "upper_face's_atoms_that_lack_neighbours": ["Co at 2.97 2.51 21.76; 5 neighbours; moved by +0.00 +0.03 -0.21; bonds -4.4%; d centre -2.04 eV; 1.91 μB", "Co at 2.97 0.34 20.75; 9 neighbours; moved by +0.00 -0.01 +0.00; bonds -1.1%; d centre -2.11 eV; 1.69 μB", "Co at 0.99 1.77 20.74; 9 neighbours; moved by +0.00 +0.00 +0.00; bonds -0.9%; d centre -2.10 eV; 1.69 μB", "Co at 0.99 3.90 19.59; 11 neighbours; moved by +0.00 +0.00 +0.07; bonds +0.1%; d centre -2.19 eV; 1.65 μB"]}}}], "terrace's_surface_energy_J_per_m2": {"r²SCAN+rVV10": 2.677, "PBEsol": 2.694, "RPBE": 2.004, "LDA": 2.948}, "terrace's_work_function_eV": {"r²SCAN+rVV10": 4.81, "PBEsol": 4.84, "RPBE": 4.51, "LDA": 5.13}, "bulk_lattices_ang": {"r²SCAN+rVV10": {"a": 2.465, "c": 4.004}, "PBEsol": {"a": 2.454, "c": 3.961}, "RPBE": {"a": 2.514, "c": 4.067}, "LDA": {"a": 2.43, "c": 3.918}}, "bulk_moments_muB": {"r²SCAN+rVV10": 1.8, "PBEsol": 1.59, "RPBE": 1.66, "LDA": 1.51}, "doubts": ["Some of these results are doubtful; see the notes after them."], "notes_on_the_results": {"doubts": ["Of the second ending: The single points leave forces of up to 0.48 eV/Å in r²SCAN+rVV10, so relaxing further in that method would change the energy more than usual."]}, "run_times": ["r²SCAN+rVV10 fit of a bulk lattice, in VASP (2 atoms): 2,502 s on 16 vCPUs (AMD EPYC).", "PBEsol fit of a bulk lattice, in VASP (2 atoms): 775 s on 16 vCPUs (AMD EPYC).", "RPBE fit of a bulk lattice, in VASP (2 atoms): 839 s on 16 vCPUs (AMD EPYC).", "LDA fit of a bulk lattice, in VASP (2 atoms): 757 s on 16 vCPUs (AMD EPYC).", "PBEsol relaxation of a slab, in VASP, 13 runs (8 to 26 atoms): 480 to 14,269 s each on 16 vCPUs (AMD EPYC, Intel Xeon).", "r²SCAN+rVV10 single point of a slab, in VASP, 10 runs (8 to 26 atoms): 2,505 to 25,838 s each on 16 vCPUs (AMD EPYC, Intel Xeon).", "PBEsol relaxation of a slab, in VASP, which ended unfinished (22 atoms): 7,482 s on 16 vCPUs (AMD EPYC).", "single point of a slab in VASP, with no result as it passed its time limit: 36,004 s on 16 vCPUs (AMD EPYC).", "r²SCAN+rVV10 single point of a slab, in VASP (24 atoms): 30,586 s on 32 vCPUs (AMD EPYC).", "PBEsol single point of a slab, in VASP, 15 runs (8 to 26 atoms): 852 to 23,743 s each on 16 vCPUs (AMD EPYC, Intel Xeon).", "RPBE single point of a slab, in VASP, 11 runs (8 to 26 atoms): 1,079 to 11,704 s each on 16 vCPUs (AMD EPYC, Intel Xeon).", "LDA single point of a slab, in VASP, 17 runs (8 to 26 atoms): 778 to 13,845 s each on 16 vCPUs (AMD EPYC, Intel Xeon)."]}